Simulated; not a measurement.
{"material": "amorphous Si₅₁Al₂₇Ca₂₂ oxide", "nominal_atomic_percent": {"Al": 10.21, "Ca": 8.32, "O": 62.19, "Si": 19.28}, "how_its_cells_were_made": "The learned potential PET-MAD-S 1.6 cooled 6 melts of about 98 atoms (starting temperature 3800 to 4400 K) at 84 to 96 K/ps, with its pressure corrected to DFT's, to 45% of their starting temperature, and then to 300 K in a few ps. VASP, in r²SCAN+rVV10 without spin, then relaxed each glass's atoms and volume at 0 K. Springs kept the hot anions from pairing. So fast a quench leaves more disorder than a real glass has, and the composition may really crystallise or unmix.", "cell": "Number 6 of 6. One cell's values scatter about the glass's.", "atoms_in_the_cell": {"Al": 10, "Ca": 8, "O": 61, "Si": 19}, "structure": {"method": "A learned potential's quench, last relaxed in r²SCAN+rVV10 by our DFT code.", "cubic_cell_side_angstrom": 10.86, "positions_angstrom": {"Al": [[3.22, 3.96, 6.98], [1.02, 5.79, 10.23], [5.13, 2.39, 4.88], [5.02, 4.71, 3.39], [10.35, 6.6, 1.84], [0.57, 4.71, 5.58], [7.36, 3.7, 4.27], [8.32, 4.59, 1.84], [7.41, 10.56, 6.74], [5.43, 0.12, 1.3]], "Ca": [[8.93, 2.61, 6.94], [3.01, 7.08, 5.72], [6.15, 7.8, 10.53], [2.81, 1.95, 2.05], [1.79, 0.99, 8.08], [6.53, 5.27, 7.11], [8.34, 0.52, 3.64], [10.33, 1.86, 0.05]], "O": [[4.72, 8.94, 4.23], [8.33, 4.15, 0.16], [8.97, 0.38, 6.18], [2.29, 4.88, 5.81], [10.36, 10.01, 4.32], [0.54, 2.48, 1.97], [3.5, 3.62, 0.03], [4.54, 6.36, 4.12], [4.44, 1.81, 9.13], [3.91, 7.86, 7.91], [6.98, 2.07, 4.72], [1.99, 8.93, 0.45], [0.24, 3.47, 4.41], [4.16, 5.31, 7.7], [10.49, 6.12, 5.12], [5.73, 4.2, 5.1], [6.5, 1.02, 7.48], [8.31, 6.82, 6.68], [10.75, 9.48, 9.92], [4.18, 6.23, 10.21], [2.05, 3.27, 8.08], [4.52, 5.31, 1.79], [0.76, 0.26, 6.41], [10.67, 4.22, 7.09], [2.03, 5.62, 0.76], [10.59, 2.11, 8.59], [6.82, 10.03, 5.21], [10.85, 7.9, 2.76], [6.65, 10.03, 0.52], [1.93, 6.36, 8.85], [1.44, 0.66, 10.51], [4.14, 10.67, 7.57], [4.34, 2.5, 6.68], [10.68, 6.95, 0.1], [8.09, 7.06, 4.25], [7.68, 9.18, 7.81], [4.2, 3.08, 3.48], [6.17, 7.58, 2.37], [5.14, 1.76, 0.8], [2.22, 9.66, 8.83], [1.68, 9.89, 2.85], [0.25, 4.32, 9.8], [3.59, 7.98, 2.14], [8.51, 6.52, 1.77], [6.12, 0.01, 2.91], [4.58, 0.68, 4.92], [3.75, 10.6, 1.61], [7.8, 3.84, 8.33], [8.58, 8.62, 0.03], [7.0, 6.04, 9.44], [8.24, 9.09, 2.5], [6.84, 4.6, 2.84], [10.28, 4.89, 2.18], [9.56, 7.45, 8.75], [1.52, 8.31, 4.93], [8.34, 4.63, 5.41], [9.0, 0.34, 1.19], [5.94, 3.77, 10.1], [4.69, 9.33, 9.9], [10.02, 8.89, 6.64], [8.88, 3.1, 2.96]], "Si": [[4.76, 7.66, 3.21], [10.35, 10.34, 5.95], [3.57, 5.21, 0.55], [0.68, 8.95, 3.78], [1.41, 9.96, 10.23], [4.81, 2.72, 10.44], [8.86, 8.15, 7.47], [7.75, 7.57, 2.78], [3.53, 6.43, 8.72], [4.93, 1.26, 7.68], [3.83, 9.4, 8.6], [7.37, 4.49, 9.75], [2.77, 9.34, 1.81], [0.45, 3.54, 8.41], [10.53, 3.41, 2.92], [8.92, 6.15, 5.32], [8.17, 9.87, 1.03], [9.91, 8.14, 10.13], [5.5, 10.38, 4.34]]}}, "density": {"method": "The volume that VASP's r²SCAN+rVV10 gave after the learned potential's quench.", "known_error": "It was 4% from the measured density (root mean square) in 45 oxide glasses and dense films.", "g_per_cm3": 2.72}, "thermal_conductivity": {"method": "Calculated by the harmonic theory of Allen and Feldman, in r²SCAN+rVV10 without spin, by our plane-wave PAW DFT code. That relaxed the cell's atoms again at its volume, to 0.003 eV/Å, and found its force constants by perturbation theory, at 500 eV and Γ. They were interpolated to 4×4×4 wavevectors, with the long-ranged forces of the Born charges. A mode's diffusivity sums its couplings to the others by the heat flux, and we gave that sum's delta function a Gaussian's standard deviation of 1.4 meV, which is four spacings of the lower half of the modes. The modes have Bose–Einstein statistics, and the structure is frozen at every temperature. Anharmonicity, the long free paths of sound waves, any electrons' heat and a film's interfaces are left out.", "known_error": "It usually reads low, and it failed its check on films. For about 55 bulk oxide glasses at room temperature, it gave a median 0.8 of the measured value, and 0.65 to 1.1 for eight in ten. About a quarter of those were measured as diffusivities, which we multiplied by our own heat capacities. For 19 oxide and nitride films the median was 0.8 too, but that range was 0.5 to 1.6, and it predicted the changes between one laboratory's films no better than assuming none. In–Zn and In–Ga–Zn oxides read 0.45 to 0.75, and no oxide of Hf or Zr could be checked. Other temperatures are nearly unchecked, and the cold values can be much lower still, as Si₃N₄'s was at 100 K.", "at_300_k_w_per_m_k": 0.914, "along_x_y_and_z_at_300_k_w_per_m_k": [0.851, 0.92, 0.97], "by_temperature_w_per_m_k": {"100 K": 0.455, "150 K": 0.636, "200 K": 0.76, "250 K": 0.849, "300 K": 0.914, "400 K": 1.0, "500 K": 1.05, "600 K": 1.09}}, "dielectric_response": {"method": "Perturbation theory in r²SCAN+rVV10 by our DFT code, on a shifted 2×2×2 mesh, with the ions' part from the harmonic modes at Γ. One soft mode can dominate that part in a cell.", "known_error": "These weren't themselves checked against measurements. In 356 oxide cells both constants were a median 2% above those of a method in VASP, whose static constant erred by about 25% against measured oxides. That one was 1.6 to 1.8 times too high for five of nine films with much La or Zr, and only 0.4 to 0.6 of the four highest measured constants, those of Nb₂O₅, SrTa₂O₆, LaLuO₃ and a bismuth borate.", "electronic_dielectric_constant": 2.54, "static_dielectric_constant": 7.04, "mean_born_charges_e": {"Al": 2.68, "Ca": 2.38, "O": -1.73, "Si": 3.13}}, "run_times": ["r²SCAN+rVV10 relaxation, perturbation theory with a field and Allen–Feldman sums in our DFT code (98 atoms): 440 s on 16 vCPUs (AMD EPYC)."]}